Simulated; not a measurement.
{"formula": "LaNi4Rh", "space_group": "Cmmm", "property": "surface energy and work function", "of": {"face": "(0 0 1)", "terminations": ["LaNi2, with Ni2Rh at 1.99 Å beneath it as cut", "Ni2Rh, with LaNi2 at 1.99 Å beneath it as cut"]}, "method": {"name": "r²SCAN on a slab", "program": "dft", "known_error": "In our r²SCAN tests on four faces of Fe and Ni, work functions were 0.25 to 1.0 eV too low, and Fe's mean surface energy matched measurement; other magnets' are untested."}, "notes": ["The slab was started in the crystal's magnetic order, and no other was tried at the face.", "The surface stress is rough: in our test on one face of a metal, it went from 0.8 to 1.9 N/m with the mesh and the thickness.", "The moments are sizes, for each element's outermost atoms, however deep those lie. Each is within a sphere whose radius is about 0.4 of its atom's shortest bond, so a change in that bond at the face changes the value by that alone.", "The slab's two sides differ, so its energy and stress are their means, and any pair of numbers is in the order of the terminations.", "The slab is bare and stoichiometric. A learned potential (PET-OMat) chose its cut and starting positions, from which r²SCAN relaxed it, with its middle held. A reconstruction may have been missed, and no other thickness was tried.", "The remaining notes are on the crystal's structure and ground state.", "r²SCAN can give a metal moments that are too large, or that the real one lacks, and can choose the wrong order."], "structure": {"cell": {"a": 4.885, "b": 9.048, "c": 3.984}, "sites": [["La", "2a", 0, 0, 0], ["Ni", "4f", 0.25, 0.25, 0.5], ["Ni", "4i", 0, 0.3186, 0], ["Rh", "2c", 0.5, 0, 0.5]], "relaxed_in": "r²SCAN", "starting_structure": "a calculated one from the Materials Project", "slab": {"atoms": 18, "thickness_A": 12.0, "surface_cell": {"a": 4.89, "b": 5.14, "gamma": 61.6}}}, "values": {"mean_surface_energy_J_per_m2": 2.02, "work_function_eV": [3.63, 4.74], "mean_tensile_surface_stress_averaged_over_directions_N_per_m": 1.3, "outer_atoms_move_out_from_slab_middle_A": [{"La": 0.04, "Ni": -0.06}, {"Ni": -0.06, "Rh": -0.08}], "moment_within_spheres_of_topmost_atoms_μB": [{"Ni": 0.37, "Rh": 0.34}, {"Ni": 0.81, "Rh": 0.59}], "their_moment_within_spheres_in_the_crystal_μB": [{"Ni": 0.52, "Rh": 0.36}, {"Ni": 0.62, "Rh": 0.36}]}, "ground_state": {"method": "r²SCAN", "program": "dft", "energy_above_hull_meV_per_atom": 6, "magnetic_order": "ferromagnetic"}, "notes_on_the_results": {"notes": ["The cut breaks 18.1 La–Ni (3.25 Å), 18.1 Ni–Ni (2.42 Å), 9.0 La–Rh (3.15 Å), 9.0 Ni–Rh (2.58 Å) and 4.5 La–La (3.98 Å) bonds per nm², for the two new faces together."]}, "run_times": {"this_property": ["The learned potential PET-OMat, first guess at the structure, which DFT may not use (6 atoms): 10 s on 4 vCPUs (AMD EPYC).", "The learned potential PET-OMat, screening and relaxations of candidate slabs, 3 runs (at most 96 atoms): from 41 s (1 face) to 2.3 min (12 faces) on 16 vCPUs, summing to 3.6 min.", "r²SCAN relaxation in a fixed cell, 4 runs (spin-polarised, cell with vacuum): from 56 s (18 atoms, 64 k-points, 5 steps) to 4.3 min (36 atoms, 36 k-points, 5 steps) on 16 vCPUs, summing to 11 min.", "r²SCAN single point, 8 runs (spin-polarised): from 38 s (6 atoms, 2,464 k-points) to 6.5 min (36 atoms, 81 k-points, cell with vacuum) on 16 vCPUs (Intel Xeon), summing to 17 min.", "Together these used 8.6 vCPU-hours.", "These runs were for 4 cuts of its faces together."]}}